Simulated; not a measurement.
{"formula": "VFe4Ga3", "space_group": "Fmmm", "property": "relaxed structure and formation energy", "method": {"name": "r²SCAN", "program": "dft", "known_error": "On magnetic metals in our tests, it missed measured formation enthalpies by 0.08 eV per atom and volumes by 2% on average. Its competing phases and elements may have used any of our builds. Put on one zero, their energies agreed within 0.13 meV per atom in nine of ten, but about one magnetic run in fifty ended in another state."}, "notes": ["A learned potential took the relaxation's first steps, and DFT finished it. No distortion of lower symmetry was looked for, except any that an order of spins or orbitals brings, so the crystal may be unstable against one.", "The hull is built from a list of measured and predicted phases of these elements, in the same method. Most of those were relaxed by a learned potential and then loosely by DFT, which in a few left the potential's cell as it was.", "In our tests the cohesive energies of 22 transition metals missed by 0.4 eV per atom on average, and a compound carries its elements' errors in proportion.", "The states at the Fermi level are averaged over about 0.1 eV.", "A label such as Ga1 counts that element's sites, in the structure's order.", "The formation energy is relative to bcc V, ferromagnetic bcc Fe and α-Ga.", "Our list of phases has no other structure of this formula, so none was compared.", "r²SCAN puts the magnetic metals Cr, Fe and Co too low in energy beside many of their compounds, so one that has been made can seem unstable, most of all where that element is among its competing phases. In our tests, the formation energies of CoSb, Co₂P, Zr₂Co, HfCo₂, FeGe, FeSi and Cr₃Si lay about 0.1 to 0.2 eV per atom above measured ones, but those of Pt's alloys with Cr or Fe (CrPt₃, FePt, FePt₃ and Fe₃Pt) lay about as far below.", "r²SCAN can give a metal moments that are too large, or that the real one lacks, and can choose the wrong order."], "caution": "Some of these results are doubtful; see the notes after them.", "structure": {"cell": {"a": 5.707, "b": 6.288, "c": 11.084}, "sites": [["V", "4a", 0, 0, 0], ["Fe", "16j", 0.25, 0.25, 0.1233], ["Ga", "4b", 0, 0, 0.5], ["Ga", "8i", 0, 0, 0.2453]], "relaxed_in": "r²SCAN", "before_relaxation": {"source": "a calculated one from the Alexandria database", "space_group": "I4/mmm", "cell": {"a": 4.069, "c": 11.471}, "sites": [["V", "2a", 0, 0, 0], ["Fe", "8g", 0, 0.5, 0.1244], ["Ga", "2b", 0, 0, 0.5], ["Ga", "4e", 0, 0, 0.2478]]}}, "values": {"formation_energy_eV_per_atom": -0.052, "energy_above_hull_meV_per_atom": 134, "cohesive_energy_eV_per_atom": 4.03, "band_gap_eV": 0.0, "states_at_fermi_level_per_eV_per_atom": 0.39, "unenhanced_sommerfeld_coefficient_mJ_per_K2_per_mol_of_atoms": 0.93, "density_g_per_cm3": 8.07, "volume_Å3_per_atom": 12.43, "magnetic_order": "antiferromagnetic", "kind_of_order_is_decided_in_this_method": true, "net_moment_μB_per_formula_unit": 0.0, "dimensions_of_bonding": 3, "is_polar": false, "nearest_neighbours_Å": {"Fe–Ga": 2.52, "V–Fe": 2.53}, "neighbours": {"V": "8 Fe at 2.53 Å and 4 Ga (2 at 2.72 and 2 at 2.85 Å)", "Fe": "6 Ga (2 at 2.52, 2 at 2.53 and 2 at 2.57 Å), 2 V at 2.53 Å and 4 Fe (1 at 2.73, 1 at 2.81 and 2 at 2.85 Å)", "Ga1": "8 Fe at 2.53 Å, 2 Ga at 2.82 Å and 2 V at 2.85 Å", "Ga2": "8 Fe (4 at 2.52 and 4 at 2.57 Å), 1 V at 2.72 Å and 3 Ga (1 at 2.82 and 2 at 2.86 Å)"}, "lowest_mixture_of_other_formulas": [{"formula": "Fe3Ga", "space_group": "Pm-3m", "share_of_atoms": 0.667, "formation_energy_eV_per_atom": -0.126, "structure_is_from": "the Materials Project"}, {"formula": "V2Ga5", "space_group": "P4/mbm", "share_of_atoms": 0.194, "formation_energy_eV_per_atom": -0.305, "structure_is_from": "the Materials Project"}, {"formula": "VGa", "space_group": "P4/mmm", "share_of_atoms": 0.139, "formation_energy_eV_per_atom": -0.301, "structure_is_by_analogy": true}], "energy_above_that_mixture_meV_per_atom": 134}, "notes_on_the_results": {"notes": ["The crystal's relaxation began in space group I4/mmm with 8 atoms in the primitive cell, and didn't keep that symmetry.", "Against the structure on which the magnetic orders were first compared, the lowest one's relaxation strains the crystal by up to 6.7% and shifts atoms by up to 0.05 Å."]}, "run_times": {"relaxation_and_ground_state": ["The learned potential PET-OMat, first guess at the structure, which DFT may not use (8 atoms): 9 s on 4 vCPUs (AMD EPYC).", "r²SCAN single point (8 atoms, 100 k-points, spin-polarised): 14 s on 4 vCPUs (AMD EPYC).", "r²SCAN relaxation, 12 runs (spin-polarised): from 6 s (8 atoms, 400 k-points, 3 steps) to 45 s (16 atoms, 200 k-points, 11 steps) on 16 vCPUs, summing to 4.5 min.", "r²SCAN relaxation, 2 runs (8 atoms, 400 k-points): 6 s (2 steps) and 11 s (7 steps) on 4 vCPUs (AMD EPYC).", "r²SCAN single point, 10 runs (8 atoms): from 5 s (512 k-points, light settings) to 22 s (864 k-points, spin-polarised) on 4 vCPUs (AMD EPYC), summing to 2.5 min.", "r²SCAN single point, 12 runs (16 atoms, spin-polarised): from 9 s (256 k-points, light settings) to 1.7 min (432 k-points) on 16 vCPUs, summing to 4.6 min.", "r²SCAN single point with band energies (16 atoms, 432 k-points, bands at 207 k-points, spin-polarised): 1.9 min on 16 vCPUs (AMD EPYC).", "Together these used 3.1 vCPU-hours."]}}